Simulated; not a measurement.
{"material": "amorphous Al₅₃Si₂₉B₁₈ oxide", "nominal_atomic_percent": {"Al": 20.04, "B": 6.81, "O": 62.19, "Si": 10.96}, "how_its_cells_were_made": "The learned potential PET-MAD-S 1.6 cooled 6 melts of about 100 atoms (starting temperature 3900 to 4400 K) at 110 to 120 K/ps, with its pressure corrected to DFT's, to 45% of their starting temperature, and then to 300 K in a few ps. VASP, in r²SCAN+rVV10 without spin, then relaxed each glass's atoms and volume at 0 K. Springs kept the hot anions from pairing. So fast a quench leaves more disorder than a real glass has, and the composition may really crystallise or unmix.", "cell": "Number 6 of 6. One cell's values scatter about the glass's.", "atoms_in_the_cell": {"Al": 21, "B": 7, "O": 64, "Si": 11}, "structure": {"method": "A learned potential's quench, last relaxed in r²SCAN+rVV10 by our DFT code.", "cubic_cell_side_angstrom": 10.932, "positions_angstrom": {"Al": [[8.46, 10.33, 9.21], [8.27, 6.4, 1.41], [3.98, 4.91, 9.27], [9.35, 1.97, 10.48], [0.22, 0.53, 8.23], [0.94, 8.94, 4.43], [4.39, 10.74, 10.44], [8.82, 9.14, 1.43], [10.8, 4.51, 4.34], [9.53, 2.28, 5.99], [3.06, 4.38, 5.04], [10.2, 2.09, 2.63], [1.08, 6.45, 9.54], [3.35, 1.88, 9.07], [0.61, 8.83, 7.46], [4.62, 6.0, 6.3], [0.67, 3.03, 8.56], [3.94, 7.7, 9.25], [1.84, 2.69, 3.19], [0.79, 3.77, 0.52], [4.39, 1.74, 3.71]], "B": [[3.18, 2.33, 0.81], [6.92, 10.24, 0.89], [5.6, 3.93, 4.54], [10.09, 5.58, 10.74], [3.18, 8.77, 6.41], [10.0, 10.62, 5.7], [6.47, 5.92, 8.42]], "O": [[0.76, 7.08, 7.74], [3.34, 2.19, 2.17], [10.14, 2.8, 4.34], [10.57, 10.25, 6.97], [4.25, 6.27, 1.95], [1.04, 7.98, 10.44], [8.5, 7.74, 0.17], [7.29, 9.72, 2.06], [3.56, 8.25, 7.59], [0.53, 5.44, 0.01], [9.24, 1.82, 1.26], [1.79, 8.88, 6.08], [7.23, 6.97, 8.85], [1.53, 10.52, 0.54], [6.66, 6.03, 1.28], [10.82, 2.97, 10.16], [5.71, 10.65, 0.5], [4.83, 4.25, 5.71], [9.53, 5.45, 3.64], [5.99, 7.53, 3.58], [5.24, 0.37, 6.33], [6.99, 4.71, 8.31], [2.64, 5.41, 6.52], [10.3, 9.94, 1.74], [5.93, 4.95, 3.7], [10.79, 2.11, 7.28], [9.8, 0.55, 9.39], [4.75, 0.08, 3.79], [2.84, 6.29, 9.42], [9.03, 7.61, 2.49], [9.06, 0.64, 5.71], [1.61, 4.35, 4.0], [0.01, 5.02, 6.01], [8.37, 7.51, 5.0], [9.84, 6.28, 9.55], [7.04, 10.69, 8.29], [1.67, 1.53, 8.75], [1.13, 9.9, 8.8], [10.55, 10.06, 4.63], [4.88, 4.82, 10.72], [0.44, 3.37, 2.15], [3.34, 9.33, 10.08], [4.01, 9.16, 5.42], [0.07, 7.44, 4.42], [3.52, 3.46, 8.52], [9.23, 5.14, 0.69], [8.35, 3.24, 6.75], [3.03, 2.54, 4.57], [6.6, 9.44, 5.17], [6.17, 2.26, 7.85], [0.94, 4.76, 8.42], [3.84, 6.16, 4.55], [9.19, 8.75, 8.77], [8.17, 2.7, 9.46], [1.72, 9.5, 3.0], [3.64, 1.41, 10.82], [8.02, 10.25, 10.91], [5.77, 2.67, 4.15], [0.8, 1.05, 2.75], [4.52, 0.52, 8.77], [5.06, 7.44, 10.55], [2.45, 3.34, 0.3], [6.05, 6.96, 6.11], [5.04, 6.02, 8.17]], "Si": [[5.2, 10.24, 5.11], [5.87, 0.7, 7.77], [9.52, 7.04, 3.96], [5.0, 6.27, 3.38], [0.84, 10.45, 2.05], [1.08, 5.59, 7.01], [7.49, 3.19, 8.1], [8.63, 7.45, 9.51], [6.78, 7.85, 4.98], [1.68, 9.42, 10.29], [5.22, 6.16, 0.61]]}}, "density": {"method": "The volume that VASP's r²SCAN+rVV10 gave after the learned potential's quench.", "known_error": "It was 4% from the measured density (root mean square) in 45 oxide glasses and dense films.", "g_per_cm3": 2.51}, "thermal_conductivity": {"method": "Calculated by the harmonic theory of Allen and Feldman, in r²SCAN+rVV10 without spin, by our plane-wave PAW DFT code. That relaxed the cell's atoms again at its volume, to 0.003 eV/Å, and found its force constants by perturbation theory, at 500 eV and Γ. They were interpolated to 4×4×4 wavevectors, with the long-ranged forces of the Born charges. A mode's diffusivity sums its couplings to the others by the heat flux, and we gave that sum's delta function a Gaussian's standard deviation of 1.5 meV, which is four spacings of the lower half of the modes. The modes have Bose–Einstein statistics, and the structure is frozen at every temperature. Anharmonicity, the long free paths of sound waves, any electrons' heat and a film's interfaces are left out.", "known_error": "It usually reads low, and it failed its check on films. For about 55 bulk oxide glasses at room temperature, it gave a median 0.8 of the measured value, and 0.65 to 1.1 for eight in ten. About a quarter of those were measured as diffusivities, which we multiplied by our own heat capacities. For 19 oxide and nitride films the median was 0.8 too, but that range was 0.5 to 1.6, and it predicted the changes between one laboratory's films no better than assuming none. In–Zn and In–Ga–Zn oxides read 0.45 to 0.75, and no oxide of Hf or Zr could be checked. Other temperatures are nearly unchecked, and the cold values can be much lower still, as Si₃N₄'s was at 100 K.", "at_300_k_w_per_m_k": 0.903, "along_x_y_and_z_at_300_k_w_per_m_k": [0.872, 0.926, 0.911], "by_temperature_w_per_m_k": {"100 K": 0.416, "150 K": 0.597, "200 K": 0.73, "250 K": 0.829, "300 K": 0.903, "400 K": 1.0, "500 K": 1.06, "600 K": 1.1}}, "dielectric_response": {"method": "Perturbation theory in r²SCAN+rVV10 by our DFT code, on a shifted 2×2×2 mesh, with the ions' part from the harmonic modes at Γ. One soft mode can dominate that part in a cell.", "known_error": "These weren't themselves checked against measurements. In 356 oxide cells both constants were a median 2% above those of a method in VASP, whose static constant erred by about 25% against measured oxides. That one was 1.6 to 1.8 times too high for five of nine films with much La or Zr, and only 0.4 to 0.6 of the four highest measured constants, those of Nb₂O₅, SrTa₂O₆, LaLuO₃ and a bismuth borate.", "electronic_dielectric_constant": 2.41, "static_dielectric_constant": 5.71, "mean_born_charges_e": {"Al": 2.7, "B": 2.13, "O": -1.66, "Si": 3.17}}, "run_times": ["r²SCAN+rVV10 relaxation, perturbation theory with a field and Allen–Feldman sums in our DFT code (103 atoms): 422 s on 16 vCPUs (AMD EPYC)."]}